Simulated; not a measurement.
{"material": "amorphous Si₉₁Ge₉ oxide", "family": "silicate glasses and oxynitrides", "design": {"base": "Si", "second": "Ge", "second_percent": 9, "third": null, "third_percent": 0, "fourth": null, "fourth_percent": 0, "nitrogen": 0}, "nominal_atomic_percent": {"Ge": 3.0, "O": 66.67, "Si": 30.33}, "method": "One cell of this glass, which learned potentials quenched from the melt and DFT then relaxed. One cell's values scatter about the glass's. Springs kept the hot anions from pairing. So fast a quench leaves more disorder than a real glass has, and the composition may really crystallise or unmix. VASP then calculated the cells in r²SCAN+rVV10 at one k-point, without spin. A cell counts as relaxed if no force is over 0.15 eV/Å. A learned potential proposes how the ions follow a strain or a field, and directions in which it slides are pinned. That can leave one cell's modulus a fifth too high. The moduli are Voigt's averages, an upper bound. Neighbours are counted within 1.32 times the cation's usual distance to its three nearest anions, and their means are over the cations. The mean bond length averages each kind of bond's median. The formation energy is from the elements' crystals and molecules, whose runs had their own cutoff and k-meshes, with no correction. The electrons' responses are plain r²SCAN's. The spectrum is of independent electrons on a finer mesh, with the empty bands raised by HSE06's shift. Tauc's line is fitted where α is 30,000 to 100,000 per cm, and no gap is given where it ends well below the cells' lowest transitions. The index is at 633 nm, from ε∞ in a finite field, with that spectrum's dispersion.", "check_against_measurements": {"summary": "Against measurements on dense films and bulk glasses of oxides and oxynitrides, this method's mean error, and its root-mean-square error in a change, were: density 1% low and 5% (45 cases); Young's modulus 18% low and 21% (29 cases); index 1% high and 3% (34 cases); dielectric constant κ 3% low and 37% (76 cases); Tauc gap 13% low and 23% (31 cases, and 1 with no value). Over amorphous materials of all sorts, they were 1% high and 2% for 50 bond lengths, and 1% high and 13% for 53 coordination numbers. No formation energy or thermal conductivity was compared.", "properties": {"density": {"bar": "met", "least_change_taken_as_resolved": "12%"}, "Young's modulus": {"bar": "missed, with an error in a change of 21% (23% among films), against a bar of 11% and 64% for predicting no change", "least_change_taken_as_resolved": "26%"}, "refractive index": {"bar": "missed, with an error in a change of 4.1% among films, against a bar of 3.5% and 19% for predicting no change", "least_change_taken_as_resolved": "7%"}, "dielectric constant κ": {"bar": "missed, with an error in a change of 37% (45% among films), against a bar of 15% and 90% for predicting no change", "least_change_taken_as_resolved": "45%"}, "Tauc gap": {"bar": "missed, with an error in a change of 23%, against a bar of 9% and 39% for predicting no change", "least_change_taken_as_resolved": "26%"}, "mean bond length": {"bar": "missed, with an error in a change of 2.7% among films, against a bar of 2% and 22% for predicting no change", "least_change_taken_as_resolved": "4%"}, "mean coordination number": {"bar": "missed, with an error in a change of 13% (15% among films), against a bar of 10% and 69% for predicting no change", "least_change_taken_as_resolved": "17%"}}}, "atoms_in_the_cell": {"Ge": 3, "O": 66, "Si": 30}, "density_g_per_cm3": 2.304, "youngs_modulus_gpa": 60.041, "mean_coordination": 4.0, "mean_bond_length_angstrom": 1.634, "formation_energy_ev_per_atom": -2.873, "bulk_modulus_gpa": 32.239, "shear_modulus_gpa": 25.236, "failures": [], "structure_from_the_learned_potential": {"cubic_cell_side_angstrom": 11.532, "positions_angstrom": {"Ge": [[5.054, 2.751, 7.071], [5.475, 11.133, 10.525], [0.391, 0.45, 5.906]], "O": [[1.344, 0.687, 2.125], [8.8, 0.171, 3.085], [8.549, 9.5, 1.729], [0.148, 11.292, 4.314], [10.84, 6.932, 10.675], [8.162, 6.898, 7.068], [6.686, 11.054, 4.443], [4.543, 6.332, 4.808], [6.637, 10.347, 7.051], [10.382, 4.509, 6.084], [6.444, 8.226, 0.96], [7.232, 2.082, 4.112], [7.769, 8.732, 5.226], [1.691, 9.665, 2.6], [4.734, 10.052, 0.119], [2.074, 0.086, 6.143], [4.213, 10.315, 6.576], [10.642, 5.108, 0.98], [10.51, 4.654, 3.5], [1.987, 2.234, 4.121], [5.503, 1.094, 7.075], [3.47, 2.842, 6.314], [6.992, 8.418, 8.904], [2.872, 7.119, 6.667], [0.884, 7.022, 8.51], [9.143, 10.059, 8.562], [9.544, 6.721, 4.837], [9.189, 4.939, 10.371], [5.193, 3.344, 8.727], [9.381, 0.378, 0.559], [10.912, 10.438, 2.02], [4.041, 7.517, 0.205], [8.868, 10.947, 6.029], [1.887, 9.298, 7.382], [7.674, 2.287, 0.131], [2.543, 4.732, 4.552], [2.798, 9.313, 4.811], [6.472, 0.766, 2.021], [8.759, 2.444, 6.186], [11.407, 2.081, 6.228], [0.146, 4.66, 9.665], [5.607, 3.214, 1.41], [8.694, 6.853, 0.816], [9.618, 2.779, 1.789], [4.23, 5.479, 10.039], [5.328, 1.182, 11.222], [1.878, 6.297, 10.833], [8.594, 8.832, 10.814], [8.158, 4.491, 4.644], [4.462, 3.067, 3.877], [10.207, 2.559, 10.776], [3.266, 7.808, 9.197], [7.142, 10.829, 10.106], [11.168, 11.049, 7.179], [6.299, 3.541, 6.149], [3.077, 2.694, 1.73], [10.013, 3.204, 8.315], [2.519, 7.166, 3.316], [6.488, 5.804, 8.772], [10.06, 8.677, 6.528], [5.568, 7.48, 6.935], [4.036, 5.156, 2.417], [4.238, 8.908, 2.441], [4.698, 10.987, 8.987], [4.391, 5.228, 7.331], [0.62, 3.253, 2.053]], "Si": [[4.357, 6.557, 6.397], [3.106, 3.211, 4.792], [3.375, 6.791, 10.479], [5.096, 4.968, 8.784], [10.174, 3.029, 6.724], [1.737, 2.199, 2.495], [9.773, 6.003, 11.487], [4.329, 3.55, 2.316], [2.683, 10.116, 6.212], [7.288, 0.639, 3.422], [10.71, 3.946, 2.083], [6.818, 7.153, 7.927], [2.841, 8.769, 3.291], [5.262, 11.094, 7.473], [7.588, 3.117, 5.284], [8.044, 8.346, 0.717], [7.965, 9.555, 9.532], [9.651, 5.112, 4.765], [9.393, 10.878, 1.821], [10.263, 3.84, 9.768], [8.893, 7.747, 5.89], [0.552, 6.225, 9.903], [0.681, 10.911, 2.821], [9.239, 1.988, 0.412], [7.441, 10.273, 5.641], [2.192, 7.819, 7.96], [4.883, 8.678, 0.956], [3.39, 5.874, 3.741], [9.828, 10.186, 7.105], [6.275, 1.86, 0.816]]}}, "structure_relaxed_by_dft": {"cubic_cell_side_angstrom": 11.512, "positions_angstrom": {"Ge": [[5.048, 2.746, 7.065], [5.456, 11.118, 10.509], [0.4, 0.46, 5.883]], "O": [[1.318, 0.675, 2.11], [8.795, 0.183, 3.091], [8.501, 9.487, 1.746], [0.139, 11.25, 4.305], [10.804, 6.921, 10.648], [8.171, 6.906, 7.069], [6.672, 11.05, 4.438], [4.54, 6.304, 4.797], [6.638, 10.319, 7.045], [10.357, 4.518, 6.084], [6.423, 8.199, 0.951], [7.209, 2.103, 4.079], [7.775, 8.728, 5.208], [1.688, 9.635, 2.587], [4.721, 10.039, 0.132], [2.084, 0.098, 6.113], [4.218, 10.298, 6.55], [10.622, 5.087, 0.968], [10.491, 4.641, 3.496], [1.976, 2.206, 4.115], [5.521, 1.092, 7.05], [3.453, 2.815, 6.321], [6.982, 8.414, 8.906], [2.872, 7.107, 6.647], [0.875, 7.015, 8.484], [9.134, 10.058, 8.558], [9.55, 6.73, 4.826], [9.158, 4.923, 10.346], [5.208, 3.331, 8.723], [9.353, 0.368, 0.56], [10.88, 10.393, 2.014], [4.013, 7.505, 0.215], [8.86, 10.949, 6.021], [1.887, 9.294, 7.37], [7.66, 2.287, 0.11], [2.529, 4.707, 4.556], [2.795, 9.292, 4.802], [6.475, 0.756, 1.999], [8.738, 2.451, 6.151], [11.387, 2.094, 6.193], [0.134, 4.653, 9.629], [5.61, 3.21, 1.418], [8.673, 6.834, 0.825], [9.598, 2.765, 1.789], [4.229, 5.463, 10.037], [5.303, 1.193, 11.198], [1.862, 6.28, 10.807], [8.591, 8.824, 10.814], [8.137, 4.513, 4.633], [4.449, 3.048, 3.88], [10.197, 2.551, 10.758], [3.265, 7.786, 9.175], [7.129, 10.82, 10.109], [11.159, 11.063, 7.177], [6.274, 3.55, 6.128], [3.083, 2.658, 1.727], [9.984, 3.175, 8.296], [2.501, 7.141, 3.319], [6.491, 5.796, 8.764], [10.064, 8.687, 6.521], [5.569, 7.467, 6.925], [4.017, 5.134, 2.414], [4.236, 8.879, 2.453], [4.689, 10.972, 8.965], [4.391, 5.212, 7.326], [0.625, 3.245, 2.047]], "Si": [[4.359, 6.541, 6.386], [3.09, 3.184, 4.797], [3.363, 6.773, 10.463], [5.1, 4.954, 8.782], [10.149, 3.028, 6.703], [1.732, 2.18, 2.486], [9.745, 5.986, 11.465], [4.323, 3.531, 2.316], [2.685, 10.103, 6.194], [7.277, 0.65, 3.412], [10.693, 3.933, 2.08], [6.817, 7.15, 7.923], [2.831, 8.74, 3.288], [5.263, 11.073, 7.454], [7.563, 3.132, 5.258], [8.021, 8.326, 0.727], [7.96, 9.55, 9.532], [9.637, 5.12, 4.757], [9.366, 10.853, 1.826], [10.237, 3.826, 9.742], [8.899, 7.751, 5.884], [0.539, 6.218, 9.873], [0.671, 10.872, 2.807], [9.221, 1.98, 0.407], [7.436, 10.266, 5.63], [2.188, 7.809, 7.938], [4.865, 8.658, 0.961], [3.375, 5.849, 3.74], [9.823, 10.193, 7.103], [6.265, 1.861, 0.804]]}}, "run_times": ["melt and quench on the learned potential PET-MAD-S 1.6, 4 runs (99 atoms): 3,213 to 8,505 s each on 4 vCPUs (AMD EPYC, Intel Xeon).", "r²SCAN+rVV10 relaxation in VASP, 6 runs (99 atoms): 401 to 1,337 s each on 16 vCPUs (AMD EPYC, Intel Xeon).", "r²SCAN response to a field in VASP, 4 runs (99 atoms): 747 to 1,928 s each on 16 vCPUs (AMD EPYC, Intel Xeon).", "r²SCAN response to a field in VASP (again, by damped steps, as the Born charges had missed their sum rule), 2 runs (99 atoms): 2,657 to 3,435 s each on 16 vCPUs (AMD EPYC).", "r²SCAN+rVV10 force constants in VASP, 4 runs (99 atoms): 870 to 1,631 s each on 16 vCPUs (AMD EPYC, Intel Xeon).", "r²SCAN+rVV10 elastic constants in VASP, 6 runs (99 atoms): 1,456 to 2,350 s each on 16 vCPUs (AMD EPYC, Intel Xeon).", "HSE06 levels in VASP, 4 runs (99 atoms): 140 to 197 s each on 16 vCPUs (AMD EPYC, Intel Xeon).", "r²SCAN optical spectrum in VASP, 4 runs (99 atoms): 503 to 664 s each on 16 vCPUs (AMD EPYC, Intel Xeon).", "melt and quench on the learned potential PET-MAD-S 1.6 (with VASP's single points, to correct its pressure), 2 runs (99 atoms): 4,852 to 5,868 s each on 4 vCPUs (AMD EPYC)."]}